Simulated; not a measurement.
{"formula": "Y3CuSiS7", "space_group": "P6_3", "property": "point defect", "of": {"defect": "interstitial H"}, "method": {"name": "HSE06 supercell at one k-point, with the atoms held where r²SCAN left them after a search in PBEsol, and corrected for its size", "program": "VASP 6.6.1, with our DFT code for the band gap and the permittivities, and pydefect 0.10.1 for the correction", "known_error": "Hydrogen's levels were 0.09 eV from measured ones on average in eight semiconductors."}, "notes": ["Charges from +1 to −1 were calculated, in a supercell of 48 atoms whose images lie 9.9 Å apart. There, at one mean-value k-point, away from Γ, VASP relaxed twelve defect structures with PBEsol, and then, with r²SCAN, the best at each charge that the defect held. A relaxation stops, often at its first step in the second functional, once it is predicted to gain under 4 meV more in the first or 8 meV in the second, and that gain is counted. One that runs out of steps may have up to 50 meV left. The size correction (after Kumagai and Oba) uses a static permittivity of 14.5 to 17.0 by axis.", "Only its likeliest places were calculated, so a lower one may have been missed. Only the nearest neighbours are listed, so longer bonds may be left out.", "The remaining notes are on the crystal's structure and ground state.", "r²SCAN puts Cu's and Ag's filled d levels too high, so such a compound's gap is typically 0.6 to 1.1 eV too narrow, and can close."], "caution": "Some of these results are doubtful; see the notes after them.", "structure": {"cell": {"a": 9.887, "c": 5.704}, "sites": [["Y", "6c", 0.1291, 0.3574, 0], ["Cu", "2a", 0, 0, 0.4558], ["Si", "2b", "1/3", "2/3", 0.5892], ["S", "2b", "1/3", "2/3", 0.2209], ["S", "6c", 0.0941, 0.2565, 0.4713], ["S", "6c", 0.1072, 0.5835, 0.7375]], "relaxed_in": "r²SCAN", "starting_structure": "a calculated one from the Materials Project"}, "values": {"host_band_gap_eV": 2.75, "stable_charges": null, "transition_levels": [{"charges": "+1/-1", "above_valence_band_eV": null, "below_conduction_band_eV": null}]}, "ground_state": {"method": "r²SCAN", "program": "our DFT code", "energy_above_hull_meV_per_atom": 0, "magnetic_order": "none"}, "notes_on_the_results": {"notes": ["VASP then ran HSE06 on two of the defect's structures and on the perfect cell, with the atoms held. Those are the states that were stable in r²SCAN or might become so, and the hybrid hasn't tested any other charge. The valence-band top is the perfect cell's highest level, moved by r²SCAN's step from its k-point to the true top, and the gap of 2.7 eV is HSE06's by our DFT code.", "As the Fermi level rises through the gap, the defect's charge seems to go from +1 to −1. (+1/−1) isn't settled: at a charge of 0, the search for a trapped electron found only one that has at most a quarter of its orbital on any one atom, and whose depth this method can't give. Such a carrier can still be a small polaron that one atom shares with its neighbours. By r²SCAN or r²SCAN+rVV10, with the self-interaction taken out, most that we examined had over two thirds of their orbital on seven atoms. Whatever that state's energy, the charges +1 and −1 cross 1.49 eV above the valence-band top and 1.26 eV below the conduction-band bottom, so the donor level is at least that deep. The charge of −1 may not be stable at all, since the state at a charge of 0 may lie lower.", "Counting from the valence-band top, the study from r²SCAN's energies, in the same gap, has (+1/−1) unsettled at 1.47 eV.", "At a charge of +1, it has 1 S at 1.34 Å. At a charge of −1, it has 2 Y at 2.00 Å.", "HSE06 often makes so wide a gap too narrow, by a few tenths of an eV or, in the widest, by over 2 eV, so levels may lie further from one edge or both than is given, and one just inside the true gap may be missed."]}, "run_times": {"this_property": ["Our DFT code, r²SCAN single point (24 atoms, 36 k-points): 24 s on 4 vCPUs (Intel Xeon).", "Our DFT code, HSE06 single point with band energies (24 atoms, 36 k-points, bands at 2 k-points): 3.7 min on 16 vCPUs (Intel Xeon).", "Our DFT code, r²SCAN single point with band energies (24 atoms, 45 k-points, bands at 4 k-points): 35 s on 4 vCPUs (Intel Xeon).", "Our DFT code, r²SCAN DFPT Γ-point phonons, permittivity and Born charges with their ground state (24 atoms, 45 k-points, further k-points of its own for the field's response): 1.9 min on 16 vCPUs (AMD EPYC).", "pydefect, finite-size charge corrections, 20 runs: 2 to 6 s each on 4 vCPUs (AMD EPYC), summing to 65 s.", "Its runs, timed or not, include those on the perfect crystal, and the semilocal search for the defect's structures."]}}